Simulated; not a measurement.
{"formula": "ZrPt9Ga2", "space_group": "P4/mmm", "property": "orbital make-up of the electronic states", "method": {"name": "r²SCAN, with Löwdin's projections of the states", "program": "our DFT code", "known_error": "In our tests on 61 crystals, our DFT code and VASP agreed within 0.05 eV on a centre and 1 point on a share nine times in ten, but another choice of orbitals often changes a share by 10 to 60% of itself, and typically moves a centre by 0.1 eV, or by 0.3 for an early metal's d and 0.7 for a metal's p."}, "notes": ["Our DFT code projects the states on free atoms' orbitals, made orthogonal by Löwdin's method, and our own script averages over energy, so counts and shares are approximate.", "A shell's centre is the mean energy of the middle 80% of its filled states, over all its element's atoms, and its marks are the means around their 10% and 90% points. Its count includes its share of the bonds, so a formally empty shell has one too.", "Energies are from the Fermi level, and states are counted down to −12 eV, or −17 for Zr 4d, Ga 4s and Ga 4p. A shell may have gaps between its marks, so its centre is a mean and needn't be a level. Weight in a distant band can pull a mark far out, and the centre too.", "Densities of states are of both spins, and are converged to about 5%, except beside narrow peaks and in dips. Those at the Fermi level are averaged over about 0.1 eV, so beside a steep edge they take in its tail.", "The rest of the states lies in shells that aren't named, such as most elements' outer s, or in no orbital, as between the atoms. Most metals' empty p shells aren't projected on, so their neighbours' counts and shares take in part of that weight.", "These states are calculated without spin–orbit coupling, which would split Pt 5d."], "structure": {"cell": {"a": 3.959, "c": 11.782}, "sites": [["Zr", "1a", 0, 0, 0], ["Pt", "1c", 0.5, 0.5, 0], ["Pt", "2e", 0, 0.5, 0.5], ["Pt", "2h", 0.5, 0.5, 0.3358], ["Pt", "4i", 0, 0.5, 0.171], ["Ga", "2g", 0, 0, 0.3403]], "relaxed_in": "r²SCAN", "starting_structure": "a calculated one from the Alexandria database"}, "values": {"filled_shells": {"Zr 4d": {"electrons_per_atom": 2.9, "centre_eV": -3.78, "lower_mark_eV": -6.4, "upper_mark_eV": -1.1}, "Pt 5d": {"electrons_per_atom": 8.9, "centre_eV": -3.51, "lower_mark_eV": -6.0, "upper_mark_eV": -1.1}, "Ga 4s": {"electrons_per_atom": 1.3, "centre_eV": -6.91, "lower_mark_eV": -9.7, "upper_mark_eV": -1.0}, "Ga 4p": {"electrons_per_atom": 2.1, "centre_eV": -4.98, "lower_mark_eV": -7.8, "upper_mark_eV": -1.7}}, "states_at_the_fermi_level_per_eV_per_atom": 0.59, "mean_states_per_eV_per_atom_in_ranges_from_the_fermi_level": {"−1.5 to 0 eV": 0.77, "−0.3 to 0 eV": 0.66, "0 to 0.3 eV": 0.43, "0 to 1.5 eV": 0.26}, "shares_at_the_fermi_level_percent": {"Pt 5d": 86, "Zr 4d": 3, "Ga 4p": 2, "Ga 4s": 1, "the rest": 7}, "states_at_the_fermi_level_per_eV_per_atom_of_its_element": {"Zr 4d": 0.22, "Pt 5d": 0.67, "Ga 4s": 0.043, "Ga 4p": 0.082}}, "ground_state": {"method": "r²SCAN", "program": "our DFT code", "energy_above_hull_meV_per_atom": 4, "magnetic_order": "none"}, "notes_on_the_results": {"notes": ["Within 1.5 eV of the Fermi level the density of states, per eV and atom and averaged over about 0.1 eV, is highest (1.15) at −1.15 eV. Within 1.5 eV of the Fermi level it is lowest (0.061) at +0.65 eV."]}, "run_times": {"this_property": ["Our DFT code, r²SCAN single point with density of states (12 atoms, 243 k-points, 1,734-point k-mesh for the density of states): 18 s on 16 vCPUs (AMD EPYC)."]}}